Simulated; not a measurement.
{"title": "Infrared bands of the groups that end GaAs(110), with one OH on each top Ga and one H on each top As", "sort": "a face's ending", "surface": "GaAs(110), with one OH on each top Ga and one H on each top As", "series": [{"series": "faces that are ended with OH", "what_changes": "the surface", "here": "GaAs(110), with one OH on each top Ga and one H on each top As"}], "method": {"structures": "The slab was cut from the bulk crystal, with 5 atomic layers and the same ending on its back. That and the lowest 2 atomic layers are held. The best arrangements from annealing with the learned potential PET-MAD-S were at most 0.01 eV lower in DFT. r²SCAN+rVV10 in our DFT code relaxed the slab. The periodic cell is 11.98 by 11.30 Å at 90°, with about 10 Å of vacuum along z. For this record each method relaxed all but the 42 held atoms again, in that same cell, by our quasi-Newton optimiser on VASP's forces, to 0.015 eV/Å unless a doubt says otherwise.", "dft": "Plane-wave PAW DFT in VASP 6.6.1, with a cutoff of 520 eV, a 2×2 mesh of k-points shifted from Γ by 0.5 and 0.5 of a step, Gaussian smearing of 0.01 eV, a dipole correction, and no spin unless a note says so. The slab's As has no semicore shells, but for some or all of the atoms that move. A value is r²SCAN+rVV10's unless it names another method.", "vibrations": "Each method's force constants are from central differences of its forces, at ±0.03 Å, or ±0.015 Å for an H on C, N, O, F or another H. Only the atoms whose positions are listed move: the top's ending groups, and usually the atoms that hold them. The others are held in place, and atoms that a translation of the slab relates share their constants.", "bands": "A band gathers nearby modes with one assignment, and gives their summed intensity and their mean wavenumber, weighted by the intensities of r²SCAN+rVV10's modes. Another method's modes, and those with every moving H replaced by D, are matched by overlap, and left out where that is poor. Modes under 300 cm⁻¹ aren't given, nor the slab's own, nor most that are dark because like groups move out of phase. A band's coupling is the kinetic energy that the held neighbours would have as free masses, as a share of its own. It's stated from 4%, where the band is less sure, and the band is left out from 8%, or from 30% for a ligand's own motion. Some that are given still lie among the slab's own phonons, and would mix with them.", "assignments": "Our code makes the assignments, by each bond's share of the potential energy and the bends' kinetic energies. Shares are rough for bends, and for bonds in a ring or a bridge, so a name with a share under half is unsure too. “On” lists a group's bonded neighbours, and a dash says nothing of a bond's order. A force constant is the Cartesian one between the bond's two atoms, along the bond, and not a valence one.", "intensities": "An intensity is the usual double-harmonic one, per mole of cells, for only the named directions of the field. The normal one is from the slope of the whole cell's dipole, so it includes the slab's screening, and is that for a field in the vacuum. That slope is found from the forces in fields of ±0.1 V/Å. The in-plane one sums both directions, from PBEsol's Born charges by perturbation theory, with no dipole correction. These are rough on so few k-points, and what their sum misses zero by is taken off the slab's own heavy atoms.", "anharmonicity": "“With anharmonicity” is an estimate for stretches of H, which takes each bond as a Morse oscillator whose exponent is from DFT's forces at ±0.06 Å, with one exponent for all of a carbon's H. It's rough for hydrogen-bonded groups."}, "known_errors": ["Against 31 measured bands of groups on semiconductors, r²SCAN+rVV10's wavenumbers (with anharmonicity for stretches of H, and otherwise harmonic) are a median 0.6% off, or 12 cm⁻¹, with 12 too high. 30 are within 6%, and the worst is 7% off. Of 23 differences of 20 cm⁻¹ or more between like bands, 23 have the right sign, and their median error is 30%. That passed our marks, which were a median of 2.5%, nine in ten within 6%, four signs in five, and differences to 50%.", "Intensities weren't checked on surfaces. In 21 measured bands of 8 small gases, r²SCAN+rVV10's are a median 18% off, and lie between 0.7 and 1.6 times the measured ones, which are themselves unsure by 10 to 20%.", "On 10 structures, letting one more shell of atoms move moved the bands above 1200 cm⁻¹ by a median of under 0.1% (at most 0.9%), and moved or split the lower ones by a median 0.7% (at most 7.4%). The former's intensities of over 10 km/mol changed by a median of under 1% (at most 87%).", "On 10 structures, a cutoff of 800 eV with finer grids (or on a metal a finer k-mesh and semicore shells) moved the bands above 1200 cm⁻¹ by a median 0.4% (at most 0.9%), and moved or split the lower ones by a median 0.2% (at most 2.1%). The former's intensities of over 10 km/mol changed by a median 3% (at most 25%).", "Wavenumbers are unscaled, and are for this one structure at rest, with its periodic images moving in phase. Overtones, Fermi resonances, line widths, temperature, other conformers and sites, and coupling to groups that are held are all left out."], "on_this_surface": {"moving_atoms": "Ga₆As₆H₁₂O₆", "modes_given": "36 of 90", "bands": [{"assignment": "O–H stretch of OH on Ga", "at": "O61 O63 O65 O67 O69 O71", "modes": 6, "harmonic_per_cm": {"r²SCAN+rVV10": 3778, "rev-vdW-DF2": 3650, "PBEsol": 3676}, "with_anharmonicity_per_cm": 3591, "harmonic_with_D_per_cm": 2751, "normal_intensity_km_per_mol": {"r²SCAN+rVV10": 59, "rev-vdW-DF2": 52, "PBEsol": 57}, "in_plane_intensity_km_per_mol": {"PBEsol": 210}, "bond_Å": {"r²SCAN+rVV10": 0.964, "rev-vdW-DF2": 0.974, "PBEsol": 0.974}, "force_constant_eV_per_Å2": 49.4}, {"assignment": "As–H stretch of AsH on three Ga", "at": "As55 As56 As57 As58 As59 As60", "modes": 6, "harmonic_per_cm": {"r²SCAN+rVV10": 2216, "rev-vdW-DF2": 2129, "PBEsol": 2143}, "with_anharmonicity_per_cm": 2137, "harmonic_with_D_per_cm": 1577, "normal_intensity_km_per_mol": {"r²SCAN+rVV10": 15, "rev-vdW-DF2": 14, "PBEsol": 12}, "in_plane_intensity_km_per_mol": {"PBEsol": 290}, "bond_Å": {"r²SCAN+rVV10": 1.507, "rev-vdW-DF2": 1.521, "PBEsol": 1.518}, "force_constant_eV_per_Å2": 17.5}, {"assignment": "bend of OH on Ga", "at": "O61 O63 O65 O67 O69 O71", "modes": 6, "harmonic_per_cm": {"r²SCAN+rVV10": 856, "rev-vdW-DF2": 845, "PBEsol": 846}, "range_per_cm": [840, 856], "harmonic_with_D_per_cm": 606, "normal_intensity_km_per_mol": {"r²SCAN+rVV10": 110, "rev-vdW-DF2": 96, "PBEsol": 110}, "in_plane_intensity_km_per_mol": {"PBEsol": 910}}, {"assignment": "Ga–O stretch of OH on Ga", "at": "O61 O63 O65 O67 O69 O71", "modes": 6, "harmonic_per_cm": {"r²SCAN+rVV10": 632, "rev-vdW-DF2": 598, "PBEsol": 615}, "range_per_cm": [618, 632], "harmonic_with_D_per_cm": 648, "normal_intensity_km_per_mol": {"r²SCAN+rVV10": 100, "rev-vdW-DF2": 91, "PBEsol": 94}, "in_plane_intensity_km_per_mol": {"PBEsol": 320}, "bond_Å": {"r²SCAN+rVV10": 1.822, "rev-vdW-DF2": 1.837, "PBEsol": 1.82}, "force_constant_eV_per_Å2": 17.2}, {"assignment": "bend of AsH on three Ga", "at": "As55 As56 As57 As58 As59 As60", "modes": 12, "harmonic_per_cm": {"r²SCAN+rVV10": 551, "rev-vdW-DF2": 531, "PBEsol": 533}, "range_per_cm": [535, 572], "harmonic_with_D_per_cm": 397, "normal_intensity_km_per_mol": {"r²SCAN+rVV10": 1.5, "rev-vdW-DF2": 1.8, "PBEsol": 1.5}, "in_plane_intensity_km_per_mol": {"PBEsol": 1000}}], "agreement": "rev-vdW-DF2's wavenumbers lie a mean 3.5% below r²SCAN+rVV10's, and it agrees on the order of 1 of 1 pair of bands 20 to 200 cm⁻¹ apart. PBEsol's wavenumbers lie a mean 2.6% below r²SCAN+rVV10's, and it agrees on the order of 1 of 1 pair of bands 20 to 200 cm⁻¹ apart.", "positions_Å": "Ga49 4.00 11.27 14.81; Ga50 4.00 16.91 14.81; Ga51 8.00 11.26 14.80; Ga52 8.00 16.91 14.80; Ga53 11.99 11.26 14.80; Ga54 11.99 16.91 14.80; As55 6.00 12.66 14.68; As56 6.00 18.31 14.68; As57 9.99 12.66 14.68; As58 9.99 18.31 14.68; As59 2.00 12.66 14.68; As60 2.00 18.31 14.68; O61 3.87 10.16 16.25; H62 4.69 10.12 16.75; O63 3.86 15.81 16.25; H64 4.69 15.76 16.75; O65 7.86 10.16 16.25; H66 8.68 10.11 16.75; O67 7.86 15.80 16.24; H68 8.67 15.76 16.75; O69 11.85 10.15 16.24; H70 12.66 10.12 16.75; O71 11.86 15.80 16.24; H72 12.67 15.77 16.75; H73 6.03 13.58 15.88; H74 6.03 19.22 15.88; H75 10.02 13.57 15.88; H76 10.02 19.22 15.88; H77 2.02 13.57 15.88; H78 2.02 19.22 15.88"}, "run_times": ["r²SCAN+rVV10 relaxation in VASP, after a rough warm-up in PBEsol (96 atoms): 3,372 s on 32 vCPUs (AMD EPYC).", "r²SCAN+rVV10 force constants and dipole derivatives by finite differences in VASP, after a rough warm-up in PBEsol, 5 runs (96 atoms): 3,323 to 13,779 s each on 32 vCPUs (AMD EPYC, Intel Xeon).", "r²SCAN+rVV10 forces in two fields along the normal in VASP, after a rough warm-up in PBEsol (96 atoms): 1,784 s on 32 vCPUs (AMD EPYC).", "rev-vdW-DF2 relaxation in VASP, after a rough warm-up in PBEsol (96 atoms): 2,150 s on 16 vCPUs (AMD EPYC).", "rev-vdW-DF2 force constants and dipole derivatives by finite differences in VASP, after a rough warm-up in PBEsol, 2 runs (96 atoms): 4,427 to 6,071 s each on 16 vCPUs (AMD EPYC, Intel Xeon).", "rev-vdW-DF2 forces in two fields along the normal in VASP, after a rough warm-up in PBEsol (96 atoms): 1,147 s on 16 vCPUs (AMD EPYC).", "PBEsol relaxation in VASP, after a rough warm-up in PBEsol (96 atoms): 1,407 s on 16 vCPUs (AMD EPYC).", "PBEsol force constants and dipole derivatives by finite differences in VASP, after a rough warm-up in PBEsol, 2 runs (96 atoms): 2,401 to 4,124 s each on 16 vCPUs (AMD EPYC, Intel Xeon).", "PBEsol Born charges by perturbation theory in VASP, after a rough warm-up in PBEsol (96 atoms): 7,052 s on 16 vCPUs (AMD EPYC).", "PBEsol forces in two fields along the normal in VASP, after a rough warm-up in PBEsol (96 atoms): 1,156 s on 16 vCPUs (AMD EPYC)."]}